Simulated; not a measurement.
{"material": "amorphous Sb₂₇Ga₁₇Ge₆Te₅₀", "nominal_atomic_percent": {"Ga": 17.0, "Ge": 6.0, "Sb": 27.0, "Te": 50.0}, "how_its_cells_were_made": "A learned potential (a NEP) cooled 6 melts of about 100 atoms (starting temperature 1200 K) at 0.7 K/ps, under 0.3 GPa, and another, PET-MAD, annealed them. VASP, in r²SCAN+rVV10 without spin, then relaxed each glass's atoms and volume at 0 K. The melts were cooled under a load, which was chosen to bring six trial glasses near their measured densities. So fast a quench leaves more disorder than a real glass has, and the composition may really crystallise or unmix.", "cell": "Number 1 of 6. One cell's values scatter about the glass's.", "atoms_in_the_cell": {"Ga": 17, "Ge": 6, "Sb": 27, "Te": 50}, "structure": {"method": "A learned potential's quench, last relaxed in r²SCAN+rVV10 by our DFT code.", "cubic_cell_side_angstrom": 14.941, "positions_angstrom": {"Ga": [[4.52, 10.9, 7.65], [3.1, 5.93, 13.81], [11.45, 14.6, 9.85], [5.72, 13.1, 1.6], [2.25, 4.28, 9.7], [5.01, 4.03, 7.63], [7.74, 1.67, 8.74], [8.95, 4.98, 6.57], [10.55, 8.21, 10.73], [6.98, 9.96, 10.63], [10.63, 1.75, 13.2], [13.9, 11.72, 1.67], [9.33, 4.15, 0.39], [7.53, 11.88, 13.14], [13.43, 7.72, 3.18], [0.36, 12.36, 7.72], [6.54, 6.56, 0.9]], "Ge": [[1.98, 13.59, 0.6], [6.58, 10.45, 4.7], [4.71, 9.36, 14.67], [1.13, 2.64, 0.11], [8.51, 9.24, 6.95], [8.88, 9.6, 13.63]], "Sb": [[14.17, 11.95, 10.15], [9.67, 11.98, 2.12], [5.29, 1.95, 14.88], [14.14, 0.16, 13.05], [11.68, 2.76, 6.9], [13.0, 14.81, 4.77], [6.71, 1.59, 4.38], [11.0, 6.22, 0.49], [13.98, 4.36, 14.85], [14.63, 0.67, 1.28], [8.6, 11.94, 5.91], [6.1, 3.0, 12.17], [14.0, 4.38, 4.75], [1.64, 1.77, 12.57], [13.28, 12.22, 5.94], [3.1, 14.01, 9.87], [1.84, 9.01, 5.33], [0.18, 1.25, 7.05], [0.83, 14.73, 3.81], [12.8, 2.77, 2.04], [2.38, 6.2, 5.81], [2.2, 9.03, 11.32], [2.27, 14.16, 7.14], [13.29, 7.8, 13.04], [1.79, 11.95, 11.47], [14.68, 6.1, 7.01], [5.58, 7.9, 5.03]], "Te": [[3.92, 2.36, 9.34], [13.91, 8.66, 5.62], [10.37, 2.02, 9.34], [11.16, 12.83, 7.98], [1.41, 2.78, 5.03], [5.46, 12.74, 9.21], [4.58, 14.93, 3.07], [8.74, 11.89, 10.82], [9.6, 2.96, 5.03], [12.73, 9.43, 1.36], [11.41, 9.98, 12.6], [12.99, 2.85, 12.57], [5.12, 3.9, 5.05], [1.37, 5.26, 11.99], [11.37, 6.08, 3.3], [8.85, 8.07, 0.93], [12.23, 13.7, 2.14], [0.06, 12.13, 14.26], [7.23, 4.26, 1.87], [7.47, 13.94, 14.73], [6.96, 10.78, 2.13], [6.17, 8.83, 8.4], [8.31, 7.13, 5.13], [3.57, 6.21, 8.39], [10.38, 1.77, 0.95], [10.42, 10.43, 4.34], [14.81, 3.53, 8.79], [0.59, 11.81, 3.68], [3.56, 14.86, 13.57], [0.47, 5.95, 2.81], [2.1, 8.46, 14.22], [10.78, 14.22, 12.41], [8.87, 3.74, 12.73], [3.29, 3.96, 0.85], [11.32, 5.53, 7.59], [4.61, 7.48, 2.44], [7.43, 4.36, 8.67], [1.96, 10.03, 7.99], [14.11, 14.87, 10.11], [10.81, 8.82, 8.25], [8.16, 7.84, 11.73], [5.6, 6.36, 13.38], [6.65, 0.2, 6.85], [3.63, 11.55, 1.1], [4.3, 11.62, 5.16], [7.0, 0.59, 11.04], [11.8, 6.03, 11.46], [14.47, 8.59, 10.54], [5.17, 10.88, 12.39], [8.82, 14.01, 3.88]]}}, "density": {"method": "The volume that VASP's r²SCAN+rVV10 gave after the learned potential's quench.", "known_error": "It was about 4% under the measured density in 32 chalcogenide glasses and films.", "g_per_cm3": 5.62}, "thermal_conductivity": {"method": "Calculated by the harmonic theory of Allen and Feldman, in r²SCAN+rVV10 without spin, by our plane-wave PAW DFT code. That relaxed the cell's atoms again at its volume, to 0.003 eV/Å, and found its force constants by perturbation theory, at 420 eV and Γ. They were interpolated to 4×4×4 wavevectors, with the long-ranged forces of the Born charges. A mode's diffusivity sums its couplings to the others by the heat flux, and we gave that sum's delta function a Gaussian's standard deviation of 0.3 meV, which is four spacings of the lower half of the modes. The modes have Bose–Einstein statistics, and the structure is frozen at every temperature. Anharmonicity, the long free paths of sound waves, any electrons' heat and a film's interfaces are left out.", "known_error": "It usually reads low, and it failed its check on changes. For about 35 chalcogenide glasses and films at room temperature, it gave a median of about 0.75 of the measured value, and 0.6 to 1.15 for eight in ten. Most bulk selenides read about 0.7, as did Ge₂Sb₂Te₅, the best-measured film, while one laboratory's films and two Te-rich glasses mostly read high. It followed the changes among bulk Ge–Ga–Se glasses, but among like tellurides it did worse than assuming none. Other temperatures are unchecked, and many such glasses soften or crystallise below 600 K.", "at_300_k_w_per_m_k": 0.147, "along_x_y_and_z_at_300_k_w_per_m_k": [0.145, 0.158, 0.138], "by_temperature_w_per_m_k": {"100 K": 0.138, "150 K": 0.143, "200 K": 0.145, "250 K": 0.146, "300 K": 0.147, "400 K": 0.148, "500 K": 0.148, "600 K": 0.148}}, "dielectric_response": {"method": "Perturbation theory in r²SCAN+rVV10 by our DFT code, on one shifted k-point, with the ions' part from the harmonic modes at Γ. One soft mode can dominate that part in a cell.", "known_error": "These weren't checked against measurements, and defect levels in a quenched cell's gap can inflate them. In 99 chalcogenide cells the electronic constant was a median 6% above that of a method in VASP, and the static one 9%. In this cell, the program warned that the k-points may be too few for this response.", "electronic_dielectric_constant": 16.6, "static_dielectric_constant": 31.8, "mean_born_charges_e": {"Ga": 2.45, "Ge": 1.66, "Sb": 1.77, "Te": -1.99}}, "run_times": ["r²SCAN+rVV10 relaxation, perturbation theory with a field and Allen–Feldman sums in our DFT code (100 atoms): 4,641 s on 16 vCPUs (AMD EPYC)."]}